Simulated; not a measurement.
{"formula": "Pr2AlGe6", "space_group": "C2/m", "property": "surface energy and work function", "of": {"face": "(0 0 1)", "termination": "4 Ge, with Al at 0.86 Å beneath it as cut"}, "method": {"name": "r²SCAN on a slab", "program": "our DFT code", "known_error": "In our r²SCAN tests, work functions were 0.2 eV too low on average and up to 0.7 (37 faces of 16 crystals), and five elements' mean surface energies within 21% of measurement; compounds' are untested."}, "notes": ["The surface stress is rough: in our test on one face of a metal, it went from 0.8 to 1.9 N/m with the mesh and the thickness.", "The cut breaks 10.9 Ge–Ge (2.48 to 2.49 Å) bonds per nm², for the two new faces together.", "The slab is bare and stoichiometric. A learned potential (PET-OMat) chose its cut and starting positions, from which r²SCAN relaxed it. A reconstruction may have been missed, and no other thickness was tried.", "The remaining notes are on the crystal's structure and ground state.", "Pr is calculated as trivalent, with its 4f electrons held in the core, so their moment and levels are left out. Its PAW file is pslibrary's, regenerated with an added f projector that was set by agreement with VASP."], "structure": {"cell": {"a": 8.359, "b": 8.772, "c": 10.779, "beta": 101.61}, "sites": [["Pr", "8j", 0.0867, 0.2475, 0.3361], ["Al", "4i", 0.1994, 0, 0.8054], ["Ge", "4i", 0.0705, 0, 0.1128], ["Ge", "4i", 0.1456, 0, 0.5637], ["Ge", "4i", 0.3624, 0, 0.4195], ["Ge", "4i", 0.489, 0, 0.1134], ["Ge", "8j", 0.2195, 0.2882, 0.8868]], "relaxed_in": "r²SCAN", "starting_structure": "a calculated one from the Materials Project", "slab": {"atoms": 18, "thickness_A": 10.6, "surface_cell": {"a": 6.06, "b": 6.06, "gamma": 92.8}}}, "values": {"surface_energy_J_per_m2": 0.95, "work_function_eV": 4.9, "tensile_surface_stress_averaged_over_directions_N_per_m": 1.3, "outer_atoms_move_out_from_slab_middle_A": {"Ge": {"least": -0.55, "greatest": 0.5}}}, "ground_state": {"method": "r²SCAN", "program": "our DFT code", "energy_above_hull_meV_per_atom": 19, "magnetic_order_without_4f_moments": "none"}, "run_times": {"this_property": ["The learned potential PET-OMat, first guess at the structure, which DFT may not use (18 atoms): 10 s on 4 vCPUs (AMD EPYC).", "The learned potential PET-OMat, screening and relaxations of candidate slabs, 3 runs (at most 112 atoms): from 2.5 min (1 face) to 6.4 min (14 faces) on 16 vCPUs (Intel Xeon), summing to 11 min.", "Our DFT code, r²SCAN relaxation in a fixed cell, 6 runs (cell with vacuum): from 50 s (36 atoms, 24 k-points, 6 steps) to 6.3 min (72 atoms, 12 k-points, 8 steps) on 16 vCPUs, summing to 18 min.", "Our DFT code, r²SCAN single point, 10 runs: from 33 s (18 atoms, 81 k-points, cell with vacuum) to 2.8 min (36 atoms, 54 k-points, cell with vacuum) on 16 vCPUs, summing to 16 min.", "Together these used 12 vCPU-hours.", "These runs were for 6 cuts of its faces together."]}}